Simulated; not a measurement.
{"formula": "CaLa2NpN4", "space_group": "Fmm2", "property": "magnetic ground state among collinear orders", "method": {"name": "r²SCAN", "program": "dft", "known_error": "On compounds of Ce, Yb and the actinides in our tests, it told rightly whether a magnet has a net moment or is an antiferromagnet in 29 of 41, and gave moments to 30 of 43 that have no magnetic order."}, "notes": ["The moments are spins alone, and a site's is that within a sphere whose radius is about 0.4 of its atom's shortest bond.", "A label such as N1 counts that element's sites, in the structure's order.", "The values with spin–orbit coupling rest on a further run, with no atom moved and the spins started along c. All the others leave it out. A small change in an actinide's spin doesn't show that the coupling matters little.", "A partly filled 5f shell has several states in r²SCAN, and a calculation can end in one that is up to 0.1 eV per atom above the lowest, with another gap and another ranking of the magnetic orders.", "The moments on neptunium are the spins alone, without the orbital moment, which opposes the spin and is usually as large or larger. The real moments on neptunium, and their order, may be quite different, or they may vanish.", "r²SCAN puts the filled 5f levels of neptunium too high and the empty ones too low, so the real gap may be much wider than r²SCAN's.", "With spin–orbit coupling a gap in r²SCAN is usually too narrow, so it needn't be nearer the real one than the gap without."], "caution": "Some of these results are doubtful; see the notes after them.", "structure": {"cell": {"a": 7.302, "b": 10.283, "c": 7.306}, "sites": [["Ca", "4a", 0, 0, 0], ["La", "8b", 0.25, 0.25, 0.2445], ["Np", "4a", 0, 0, 0.4864], ["N", "8c", 0, 0.2211, 0.4991], ["N", "8d", 0.2339, 0, 0.2812]], "relaxed_in": "r²SCAN", "starting_structure": "a calculated one from the Alexandria database"}, "values": {"magnetic_order": "ferromagnetic", "kind_of_order_is_decided_in_this_method": false, "net_moment_μB_per_formula_unit": 3.0, "magnetisation_T": 0.25, "site_moments_μB": {"Np": 2.48, "N1": [-0.04, -0.07], "N2": -0.07}, "with_spin_orbit": {"sizes_of_spin_moments_μB": {"Np": 2.31}, "net_spin_moment_μB_per_formula_unit": 2.84}, "without_it_on_the_same_k_points": {"sizes_of_spin_moments_μB": {"Np": 2.48}, "net_spin_moment_μB_per_formula_unit": 3.0}, "list_of_orders_from_another_structure_or_filling": [{"order": "spins opposed in half of the Np–Np pairs at 5.17 Å and half at 6.27 Å", "energy_meV_per_magnetic_atom": -74}, {"order": "spins opposed in none of the Np–Np pairs at 5.17 Å and all at 6.27 Å", "energy_meV_per_magnetic_atom": -0.6}, {"order": "parallel spins", "energy_meV_per_magnetic_atom": 0}, {"order": "spins opposed in half of the Np–Np pairs at 5.17 Å and 3/4 at 6.27 Å", "energy_meV_per_magnetic_atom": 7.9}, {"order": "spins opposed in all of the Np–Np pairs at 5.17 Å and half at 6.27 Å", "energy_meV_per_magnetic_atom": 19.3}]}, "ground_state": {"method": "r²SCAN", "program": "dft", "energy_above_hull_meV_per_atom": 40}, "notes_on_the_results": {"notes": ["By their coarse meshes of k-points, the list's energies can be several meV off.", "The magnetic order is undecided, since an order that lay near or below parallel spins in rougher runs has no final run on this structure. The values are for the lowest that has one. The pairs that N bridges at over 140° are Np–N–Np at 5.17 Å (173°).", "This is the lowest state found from eight collinear starts. The list's distances and energies, per Np, are from rougher runs with fewer k-points, on the structure to which parallel spins first relaxed. With the two compared states relaxed and with the full k-points, the best other state lies 4.3 meV per Np higher. The list leaves out further states, from +12.2 up.", "Parallel spins gain 119 meV per Np by a distortion that changes the crystal's symmetry, to which an opposed order led. Much of that gain may come from another filling of the f orbitals, and not from the atoms' moves.", "A distortion to a lower symmetry shifts atoms by up to 0.04 Å, which is averaged out in the structure that is given. Before that averaging, Np has 6 N (4 at 2.23 to 2.32 and 2 at 2.90 Å).", "Another order, which lay 0.6 meV per Np below parallel spins in the rougher runs, has no final run on this state's structure. So their lead may be smaller.", "The list is from before parallel spins gained 119 meV per Np, so its differences hold much of that gain, and aren't couplings of the spins."]}}